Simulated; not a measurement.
{"formula": "Y12Ni6In", "space_group": "Im-3", "property": "relaxed structure and formation energy", "method": {"name": "r²SCAN", "program": "dft", "known_error": "On alloys and other crystals with few anions or none in our tests, it missed measured formation enthalpies by 0.05 eV per atom and volumes by 1.5% on average. Its competing phases and elements may have used any of our builds. Put on one zero, their energies agreed within 0.13 meV per atom in nine of ten, but about one magnetic run in fifty ended in another state."}, "notes": ["A learned potential took the relaxation's first steps, and DFT finished it. No distortion of lower symmetry was looked for, except any that an order of spins or orbitals brings, so the crystal may be unstable against one.", "The hull is built from a list of measured and predicted phases of these elements, in the same method. Most of those were relaxed by a learned potential and then loosely by DFT, which in a few left the potential's cell as it was.", "In our tests the cohesive energies of 22 transition metals missed by 0.4 eV per atom on average, and a compound carries its elements' errors in proportion.", "The states at the Fermi level are averaged over about 0.1 eV.", "The formation energy is relative to hcp Y (ferromagnetic in r²SCAN, unlike the real metal; the moments lower that metal by about 40 meV per Y atom), ferromagnetic fcc Ni and tetragonal In.", "Our list of phases has no other structure of this formula, so none was compared.", "The relaxed crystal is itself among the listed phases, one from the Materials Project."], "caution": "Some of these results are doubtful; see the notes after them.", "values": {"formation_energy_eV_per_atom": -0.345, "energy_above_hull_meV_per_atom": 0, "cohesive_energy_eV_per_atom": 4.54, "band_gap_eV": 0.0, "states_at_fermi_level_per_eV_per_atom": 0.89, "unenhanced_sommerfeld_coefficient_mJ_per_K2_per_mol_of_atoms": 2.09, "density_g_per_cm3": 5.53, "volume_Å3_per_atom": 24.26, "magnetic_order": "ferromagnetic", "kind_of_order_is_decided_in_this_method": false, "net_moment_μB_per_formula_unit": 1.92, "dimensions_of_bonding": 3, "is_polar": false, "nearest_neighbours_Å": {"Ni–Ni": 2.34, "Y–Ni": 2.67, "Y–In": 3.48}, "neighbours": {"Y": "3 Ni (1 at 2.67 and 2 at 2.90 Å), 1 In at 3.48 Å and 9 Y (4 at 3.59, 4 at 3.65 and 1 at 3.67 Å) [1 more Ni at 3.52 Å]", "Ni": "1 Ni at 2.34 Å and 6 Y (2 at 2.67 and 4 at 2.90 Å)", "In": "12 Y at 3.48 Å [icosahedron]"}, "lowest_mixture_of_other_formulas": [{"formula": "Y12Ni5In", "space_group": "Immm", "share_of_atoms": 0.744, "formation_energy_eV_per_atom": -0.321, "structure_is_from": "Alexandria"}, {"formula": "YNi", "space_group": "Pnma", "share_of_atoms": 0.21, "formation_energy_eV_per_atom": -0.374, "structure_is_from": "the Materials Project"}, {"formula": "Y8NiIn3", "space_group": "P6_3mc", "share_of_atoms": 0.045, "formation_energy_eV_per_atom": -0.46, "structure_is_by_analogy": true}], "energy_above_that_mixture_meV_per_atom": -7}, "structure": {"cell": {"a": 9.732}, "sites": [["Y", "24g", 0, 0.1885, 0.3034], ["Ni", "12e", 0.1201, 0, 0.5], ["In", "2a", 0, 0, 0]], "relaxed_in": "r²SCAN", "before_relaxation": {"source": "a calculated one from the Materials Project", "space_group": "Im-3", "cell": {"a": 9.732}, "sites": [["Y", "24g", 0, 0.188, 0.3035], ["Ni", "12e", 0.12, 0, 0.5], ["In", "2a", 0, 0, 0]]}}, "notes_on_the_results": {"notes": ["The magnetic order is undecided, since a rougher run with opposed spins, which are slight within the atomic spheres, ended near or below parallel spins and wasn't followed up. DFT often gives a metal weak moments that the real one lacks, so this one's may not be real."]}, "run_times": {"relaxation_and_ground_state": ["The learned potential PET-OMat, first guess at the structure, which DFT may not use (19 atoms): 7 s on 4 vCPUs (AMD EPYC).", "r²SCAN single point, 3 runs (19 atoms): from 13 s (5×5×5 k-mesh, light settings) to 24 s (6×6×6 k-mesh) on 4 vCPUs (AMD EPYC), summing to 58 s.", "r²SCAN single point, 9 runs (spin-polarised): from 10 s to 3.1 min (both of those: 19 atoms, 5×5×5 k-mesh, light settings) on 16 vCPUs (AMD EPYC), summing to 6.2 min.", "r²SCAN relaxation (19 atoms, 5×5×5 k-mesh, spin-polarised, 5 steps): 25 s on 16 vCPUs (AMD EPYC).", "r²SCAN single point with band energies (19 atoms, 6×6×6 k-mesh, bands at 35 k-points, spin-polarised): 36 s on 16 vCPUs (AMD EPYC).", "Together these used 2.0 vCPU-hours."]}}